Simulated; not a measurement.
{"formula": "HfZr2Ni4Sb4", "space_group": "I-42m", "property": "dielectric response", "method": {"name": "r²SCAN perturbation theory, at 0 K", "program": "dft"}, "notes": ["In our tests on crystals that have gaps under 1.5 eV and no Pb or Bi, the electronic permittivity was up to 40% off.", "The indices and the reflectance, at normal incidence, hold well below the gap and above the vibrations, and the polarisability is by Clausius and Mossotti's relation. A single permittivity is a mean over directions, and the single index and the reflectance follow from the mean electronic permittivity. The principal indices are listed lowest first, and the birefringence is their spread.", "Tensors have x along a and y in the plane of a and b, and a Born tensor is that of the atom at its site's listed position, with a row for each direction of the field. An element's sites are numbered in the structure's order.", "The listed frequencies are harmonic, at Γ and transverse, with each degenerate set given once. Stability away from Γ wasn't calculated.", "The static permittivity is for a cell that keeps its shape, so it leaves out any part from a piezoelectric strain.", "The values leave out spin–orbit coupling."], "caution": "Some of these results are doubtful; see the notes after them.", "structure": {"cell": {"a": 6.059, "c": 11.991}, "sites": [["Hf", "2a", 0, 0, 0], ["Zr", "4d", 0, 0.5, 0.25], ["Ni", "8i", 0.239, 0.239, 0.1283], ["Sb", "4c", 0, 0.5, 0], ["Sb", "4e", 0, 0, 0.2624]], "relaxed_in": "r²SCAN", "starting_structure": "a calculated one from the Open Quantum Materials Database"}, "values": {"static_permittivity": 21.6, "electronic_permittivity": 17.8, "ionic_permittivity": 3.8, "refractive_index": 4.22, "principal_refractive_indices": [4.202, 4.23, 4.23], "birefringence": 0.028, "reflectance_below_the_gap": 0.381, "electronic_polarisability_Å3_per_formula_unit": 44.6, "static_permittivity_tensor": [[21.8, 0, 0], [0, 21.8, 0], [0, 0, 21.3]], "electronic_permittivity_tensor": [[17.9, 0, 0], [0, 17.9, 0], [0, 0, 17.7]], "born_charges_e": [{"site": "Hf", "mean": 2.84, "tensor": [[3.1, 0, 0], [0, 3.1, 0], [0, 0, 2.31]]}, {"site": "Zr", "mean": 2.5, "tensor": [[2.42, 0.51, 0], [-0.51, 2.42, 0], [0, 0, 2.65]]}, {"site": "Ni", "mean": -3.0, "tensor": [[-3.02, 0.31, -0.03], [0.31, -3.02, -0.03], [-0.47, -0.47, -2.96]]}, {"site": "Sb1", "mean": 0.84, "tensor": [[1.22, 0, 0], [0, 0.55, 0], [0, 0, 0.75]]}, {"site": "Sb2", "mean": 1.24, "tensor": [[1.18, 0, 0], [0, 1.18, 0], [0, 0, 1.36]]}], "infrared_active_frequencies_cm-1": [98, 105, 113, 121, 149, 161, 174, 199, 207, 221, 224, 235, 239, 246], "permittivity_that_each_adds": [0.0, 0.0, 0.0, 0.1, 0.0, 0.2, 0.0, 0.05, 0.02, 0.67, 1.05, 1.19, 0.51, 0.0], "other_optical_frequencies_cm-1": [118, 160, 178, 212, 213, 223, 228], "highest_polar_longitudinal_frequency_cm-1": 255}, "ground_state": {"method": "r²SCAN", "program": "dft", "energy_above_hull_meV_per_atom": 1, "magnetic_order": "none"}, "notes_on_the_results": {"notes": ["The k-mesh may be coarse for the vibrations. It wasn't refined further, since a small error in their forces would change the static permittivity by under 4%.", "The least direct gap is only 1.12 eV in r²SCAN, whose gaps are usually too narrow, so the electronic permittivity and the figures that grow with it may be too large. In our tests r²SCAN's ε∞ was 7% above measurement in GaAs, but 29% in Cu₂O, whose band edge has d states.", "Of the 3.80 that the ions add to the mean permittivity, 1.19 comes from the vibration at 235 cm⁻¹ (kinetic energy 46% Zr, 41% Ni and 13% Sb), 1.05 from that at 224 cm⁻¹ (65% Ni and 22% Sb) and 0.67 from that at 221 cm⁻¹ (72% Ni and 21% Sb). The lowest vibration that adds 0.1 or more is at 121 cm⁻¹ (56% Sb and 36% Zr), and adds 0.10. The polar vibrations' mean frequency, weighted by what each adds and taken over inverse squares, is 216 cm⁻¹.", "The lowest optical vibration's kinetic energy is 74% Sb and 18% Hf, and the highest one's 44% Zr, 34% Sb and 22% Ni.", "The remaining notes are on the crystal's structure and ground state.", "Without spin–orbit coupling, a narrow gap in r²SCAN of a compound of Sb, Te, Hg or Tl can be too wide as well as too narrow."], "on_the_method": {"known_error": "In our tests against measurements, in r²SCAN, electronic permittivities over 5, in transition metals' compounds, were typically 16% too high (12 crystals), and static ones from 20 to 40 were 16% off (20, mostly measured at room temperature)."}}, "run_times": {"this_property": ["r²SCAN DFPT Γ-point phonons, permittivity and Born charges with their ground state (11 atoms, 5×5×5 k-mesh, further k-points of its own for the field's response): 93 s on 16 vCPUs (Intel Xeon)."]}}